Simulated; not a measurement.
{"formula": "Ni3Te4", "space_group": "Fd-3m", "property": "orbital make-up of the electronic states", "method": {"name": "r²SCAN, with Löwdin's projections of the states", "program": "our DFT code", "known_error": "In our tests on 61 crystals, our DFT code and VASP agreed within 0.05 eV on a centre and 1 point on a share nine times in ten, but another choice of orbitals often changes a share by 10 to 60% of itself, and typically moves a centre by 0.1 eV, or by 0.3 for an early metal's d and 0.7 for a metal's p."}, "notes": ["Our DFT code projects the states on free atoms' orbitals, made orthogonal by Löwdin's method, and our own script averages over energy, so counts and shares are approximate.", "The values leave out spin–orbit coupling."], "caution": "Some of these results are doubtful; see the notes after them.", "structure": {"origin_choice": 2, "cell": {"a": 10.664}, "sites": [["Ni", "8a", 0.125, 0.125, 0.125], ["Ni", "16d", 0.5, 0.5, 0.5], ["Te", "32e", 0.2582, 0.2582, 0.2582]], "relaxed_in": "r²SCAN", "starting_structure": "a calculated one from the Open Quantum Materials Database"}, "values": {"filled_shells": null, "shares_at_the_fermi_level_percent": null}, "ground_state": {"method": "r²SCAN", "program": "our DFT code", "energy_above_hull_meV_per_atom": 0, "magnetic_order": "ferromagnetic", "kind_of_order_is_decided_in_this_method": false}, "notes_on_the_results": {"notes": ["A run for this analysis departs from the ground state's: a moment differs by 0.18 μB. So one of the two isn't converged, or they are in different states. For that reason its figures, which follow, don't count as the crystal's values. Filled states per atom, of the shells that this analysis covers, with their centre, and in brackets their mean energies around the 10% and the 90% mark: Ni 3d, 8.9 electrons at −2.35 eV (−3.91 to −1.16); Te 5s, 1.9 electrons at −12.01 eV (−13.25 to −8.28); Te 5p, 4.3 electrons at −3.84 eV (−6.05 to −1.15). Energies are from the Fermi level, and states are counted down to −12 eV, or −17 for Te 5s and Te 5p. A shell may have gaps between its marks, and a little weight in a distant band can pull either one far out.", "A run for this analysis departs from the ground state's: a moment differs by 0.18 μB. So one of the two isn't converged, or they are in different states. For that reason its figures, which follow, don't count as the crystal's values. States at the Fermi level, per eV and per atom of each element: Ni 3d 0.664, Te 5s 0.046 and Te 5p 0.471. So the states there are 47% Ni 3d, 4% Te 5s, 44% Te 5p and 5% in other orbitals. All the states, of both spins, per eV and atom: 0.610 at the Fermi level. Below it they average 0.575 over 0.3 eV and 0.688 over 1.5 eV, and above it 0.638 and 0.650. Within 1.5 eV of the Fermi level, and averaged over about 0.1 eV, that density is highest (1.22) at −1.30 eV, and stays above half of that from −2.93 to −0.88 eV, which reaches beyond those 1.5 eV. It is lowest (0.28) at −0.70 eV.", "The remaining notes are on the crystal's structure and ground state.", "The magnetic order is undecided, since the lowest states are too close to rank with confidence. DFT often gives a metal weak moments that the real one lacks, so this one's may not be real."]}, "run_times": {"this_property": ["Our DFT code, r²SCAN single point with density of states, 4 runs (14 atoms, 11×11×11 k-mesh for the density of states, spin-polarised): from 1.9 min (9×9×9 k-mesh) to 2.9 min (6×6×6 k-mesh) on 16 vCPUs (AMD EPYC), summing to 9.7 min."]}}